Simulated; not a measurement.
{"formula": "BaRh2SnAs", "space_group": "I4mm", "property": "relaxed structure and formation energy", "method": {"name": "r²SCAN", "program": "dft", "known_error": "On compounds other than oxides and halides in our tests, it missed measured formation enthalpies by 0.06 eV per atom and volumes by 1.6% on average. Its competing phases and elements may have used one too. Put on one zero, their energies agreed within 0.13 meV per atom in nine of ten, but about one magnetic run in fifty ended in another state."}, "notes": ["A learned potential took the relaxation's first steps, and DFT finished it. No distortion of lower symmetry was looked for, except any that an order of spins or orbitals brings, so the crystal may be unstable against one.", "The values with spin–orbit coupling rest on a further run, with no atom moved. All the others leave it out.", "The hull is built from a list of measured and predicted phases of these elements, in the same method. Most of those were relaxed by a learned potential and then loosely by DFT, which in a few left the potential's cell as it was.", "In our tests the cohesive energies of 22 transition metals missed by 0.4 eV per atom on average, and a compound carries its elements' errors in proportion.", "The states at the Fermi level are averaged over about 0.1 eV.", "Our list of phases has no other structure of this formula, so none was compared.", "r²SCAN puts grey tin, the reference for Sn, about 0.1 eV per atom too far below white tin, the metal (against the real difference in Mehl et al., arXiv:2010.07168). So a metal's formation energy can be about 0.1 eV too high for each Sn atom, as our fit to measured intermetallics also finds, with a wide scatter. That changes its energy above the hull only where elemental Sn is a competing phase."], "structure": {"cell": {"a": 4.166, "c": 13.497}, "sites": [["Ba", "2a", 0, 0, 0], ["Rh", "4b", 0, 0.5, 0.2235], ["Sn", "2a", 0, 0, 0.3416], ["As", "2a", 0, 0, 0.6332]], "relaxed_in": "r²SCAN", "before_relaxation": {"source": "a calculated one from the Open Quantum Materials Database", "space_group": "I4mm", "cell": {"a": 4.22, "c": 13.189}, "sites": [["Ba", "2a", 0, 0, 0], ["Rh", "4b", 0, 0.5, 0.2264], ["Sn", "2a", 0, 0, 0.3482], ["As", "2a", 0, 0, 0.6331]]}}, "values": {"formation_energy_eV_per_atom": -0.812, "energy_above_hull_meV_per_atom": 0, "cohesive_energy_eV_per_atom": 4.62, "band_gap_eV": 0.0, "states_at_fermi_level_per_eV_per_atom": 0.43, "unenhanced_sommerfeld_coefficient_mJ_per_K2_per_mol_of_atoms": 1.03, "density_g_per_cm3": 7.61, "volume_Å3_per_atom": 23.43, "magnetic_order": "none", "formation_energy_with_spin_orbit_eV_per_atom": -0.81, "band_gap_with_spin_orbit_eV": 0.0, "states_at_fermi_level_with_spin_orbit_per_eV_per_atom": 0.44, "dimensions_of_bonding": 3, "is_polar": true, "nearest_neighbours_Å": {"Rh–As": 2.41, "Rh–Sn": 2.62, "Ba–As": 3.45}, "neighbours": {"Ba": "4 As at 3.45 Å and 4 Sn at 3.64 Å", "Rh": "2 As at 2.41 Å, 2 Sn at 2.62 Å and 4 Rh at 2.95 Å", "Sn": "4 Rh at 2.62 Å and 4 Ba at 3.64 Å", "As": "4 Rh at 2.41 Å and 4 Ba at 3.45 Å"}, "shortest_distances_of_other_pairs_Å": {"Ba–Rh": 3.67}, "lowest_mixture_of_other_formulas": [{"formula": "BaRhAs", "space_group": "P2_13", "share_of_atoms": 0.6, "formation_energy_eV_per_atom": -1.026, "structure_is_from": "OQMD"}, {"formula": "RhSn", "space_group": "Pnma", "share_of_atoms": 0.4, "formation_energy_eV_per_atom": -0.488, "structure_is_by_analogy": true}], "energy_above_that_mixture_meV_per_atom": -1}, "notes_on_the_results": {"notes": ["Through its 4 As, Ba shares edges with 4 Ba, and corners with 4 Ba (Ba–As–Ba 117°). That count leaves out Rh and Sn.", "The formation energy is relative to bcc Ba, fcc Rh, grey Sn and black As (not its usual form).", "The RhSn in the mixture lies 27 meV per atom below a measured form, which is in space group P2_13 (COD 1538742).", "The relaxed crystal is itself among the listed phases, one from our own calculations.", "No lower state came from starting with parallel spins."]}, "run_times": {"relaxation_and_ground_state": ["The learned potential PET-MAD, first guess at the structure, which DFT may not use (5 atoms): 13 s on 4 vCPUs (AMD EPYC).", "r²SCAN single point, 5 runs (5 atoms): from 10 s (288 k-points, light settings) to 20 s (800 k-points) on 4 vCPUs (AMD EPYC), summing to 73 s.", "r²SCAN relaxation (5 atoms, 400 k-points, 6 steps): 27 s on 4 vCPUs (AMD EPYC).", "r²SCAN single point with band energies (5 atoms, 400 k-points, bands at 172 k-points): 29 s on 4 vCPUs (AMD EPYC).", "r²SCAN single point with density of states (5 atoms, 147 k-points, 1,176-point k-mesh for the density of states): 18 s on 4 vCPUs (AMD EPYC).", "r²SCAN+SOC single point with density of states (5 atoms, 147 k-points, 1,176-point k-mesh for the density of states): 20 s on 16 vCPUs (AMD EPYC).", "Together these used 16 vCPU-minutes."]}}